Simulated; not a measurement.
{"formula": "C15H9ClO2", "space_group": "P-1", "property": "electric field gradients and quadrupole couplings", "method": {"name": "r²SCAN+rVV10", "program": "dft", "known_error": "In our tests on 74 crystals, 83 quadrupole couplings of various elements lay typically 10% from the measured ones, and within 25% four times in five, though small ones can be far off."}, "notes": ["The gradients are for atoms at rest. Vzz is the tensor's principal value of largest size. A coupling is the size of eQVzz/h, for the isotope's tabulated quadrupole moment Q (Stone, IAEA, INDC(NDS)-0833, 2021). A site's number counts its element's sites in the structure's order.", "Our tests had no ²H. Where water or a CH₃, NH₃ or NH₄ group turns, a measured coupling is an average, and can be far smaller.", "The remaining notes are on the crystal's structure and ground state.", "In a crystal of molecules, the gap in r²SCAN+rVV10 was typically 35 to 45% narrower than by G₀W₀ in our tests."], "structure": {"cell": {"a": 6.753, "b": 7.117, "c": 13.038, "alpha": 98.01, "beta": 104.71, "gamma": 108.8}, "sites": [["C", "2i", 0.2125, 0.3034, 0.216], ["C", "2i", 0.2186, 0.2037, 0.119], ["C", "2i", 0.2319, 0.501, 0.6273], ["C", "2i", 0.2319, 0.2159, 0.3065], ["C", "2i", 0.2311, 0.3153, 0.4089], ["C", "2i", 0.233, 0.5817, 0.7302], ["C", "2i", 0.246, 0.0157, 0.1093], ["C", "2i", 0.2455, 0.2244, 0.4934], ["C", "2i", 0.2516, 0.3108, 0.6028], ["C", "2i", 0.2547, 0.0248, 0.2956], ["C", "2i", 0.2548, 0.4725, 0.8101], ["C", "2i", 0.2629, 0.9261, 0.197], ["C", "2i", 0.2627, 0.9276, 0.3866], ["C", "2i", 0.2757, 0.2054, 0.6852], ["C", "2i", 0.2775, 0.2854, 0.7889], ["H", "2i", 0.1959, 0.4509, 0.2252], ["H", "2i", 0.2041, 0.2721, 0.0496], ["H", "2i", 0.2154, 0.5878, 0.5657], ["H", "2i", 0.217, 0.7281, 0.749], ["H", "2i", 0.2244, 0.466, 0.4185], ["H", "2i", 0.2519, 0.9404, 0.0327], ["H", "2i", 0.2811, 0.7795, 0.191], ["H", "2i", 0.2924, 0.0591, 0.6676], ["H", "2i", 0.2946, 0.2027, 0.8524], ["O", "2i", 0.255, 0.0337, 0.4814], ["O", "2i", 0.2735, 0.7609, 0.3868], ["Cl", "2i", 0.2531, 0.5734, 0.939]], "relaxed_in": "r²SCAN+rVV10", "starting_structure": "a measured one from the Crystallography Open Database"}, "values": {"sites": {"C1": {"Vzz_1e21_V_per_m2": 2.85, "asymmetry": 0.21}, "C2": {"Vzz_1e21_V_per_m2": 3.56, "asymmetry": 0.08}, "C3": {"Vzz_1e21_V_per_m2": 2.89, "asymmetry": 0.09}, "C4": {"Vzz_1e21_V_per_m2": 3.33, "asymmetry": 0.12}, "C5": {"Vzz_1e21_V_per_m2": 2.06, "asymmetry": 0.38}, "C6": {"Vzz_1e21_V_per_m2": 2.45, "asymmetry": 0.29}, "C7": {"Vzz_1e21_V_per_m2": 2.9, "asymmetry": 0.07}, "C8": {"Vzz_1e21_V_per_m2": -3.7, "asymmetry": 0.46}, "C9": {"Vzz_1e21_V_per_m2": 2.24, "asymmetry": 0.55}, "C10": {"Vzz_1e21_V_per_m2": 1.71, "asymmetry": 0.78}, "C11": {"Vzz_1e21_V_per_m2": -3.62, "asymmetry": 0.75}, "C12": {"Vzz_1e21_V_per_m2": 3.25, "asymmetry": 0.18}, "C13": {"Vzz_1e21_V_per_m2": -3.72, "asymmetry": 0.38}, "C14": {"Vzz_1e21_V_per_m2": 2.87, "asymmetry": 0.06}, "C15": {"Vzz_1e21_V_per_m2": 2.41, "asymmetry": 0.25}, "H1": {"Vzz_1e21_V_per_m2": 2.84, "asymmetry": 0.06, "isotope": "2H", "quadrupole_coupling_size_MHz": 0.196, "highest_NQR_line_MHz": 0.15}, "H2": {"Vzz_1e21_V_per_m2": 2.85, "asymmetry": 0.05, "isotope": "2H", "quadrupole_coupling_size_MHz": 0.197, "highest_NQR_line_MHz": 0.15}, "H3": {"Vzz_1e21_V_per_m2": 2.81, "asymmetry": 0.08, "isotope": "2H", "quadrupole_coupling_size_MHz": 0.194, "highest_NQR_line_MHz": 0.149}, "H4": {"Vzz_1e21_V_per_m2": 2.91, "asymmetry": 0.07, "isotope": "2H", "quadrupole_coupling_size_MHz": 0.201, "highest_NQR_line_MHz": 0.154}, "H5": {"Vzz_1e21_V_per_m2": 2.78, "asymmetry": 0.1, "isotope": "2H", "quadrupole_coupling_size_MHz": 0.192, "highest_NQR_line_MHz": 0.149}, "H6": {"Vzz_1e21_V_per_m2": 2.88, "asymmetry": 0.07, "isotope": "2H", "quadrupole_coupling_size_MHz": 0.199, "highest_NQR_line_MHz": 0.153}, "H7": {"Vzz_1e21_V_per_m2": 2.88, "asymmetry": 0.04, "isotope": "2H", "quadrupole_coupling_size_MHz": 0.199, "highest_NQR_line_MHz": 0.152}, "H8": {"Vzz_1e21_V_per_m2": 2.89, "asymmetry": 0.06, "isotope": "2H", "quadrupole_coupling_size_MHz": 0.2, "highest_NQR_line_MHz": 0.153}, "H9": {"Vzz_1e21_V_per_m2": 2.89, "asymmetry": 0.07, "isotope": "2H", "quadrupole_coupling_size_MHz": 0.2, "highest_NQR_line_MHz": 0.153}, "O1": {"Vzz_1e21_V_per_m2": 15.3, "asymmetry": 0.09, "isotope": "17O", "quadrupole_coupling_size_MHz": 9.45, "highest_NQR_line_MHz": 2.83}, "O2": {"Vzz_1e21_V_per_m2": -13.7, "asymmetry": 0.17, "isotope": "17O", "quadrupole_coupling_size_MHz": 8.45, "highest_NQR_line_MHz": 2.52}, "Cl": {"Vzz_1e21_V_per_m2": 34.2, "asymmetry": 0.13, "Vzz_axis": "towards a neighbouring C", "isotope": "35Cl", "quadrupole_coupling_size_MHz": 67.6, "highest_NQR_line_MHz": 33.9}}}, "ground_state": {"method": "r²SCAN+rVV10", "program": "dft", "energy_above_hull_meV_per_atom": 222, "magnetic_order": "none"}, "notes_on_the_results": {"notes": ["By Löwdin's projections, Cl's p orbital along the axis of Vzz holds 1.28 electrons, and the two across it 1.94 each on average. These counts move charge from anions to cations, so they compare only between sites with like neighbours, and to about 0.03 electron. In our tests such counts followed large changes of a gradient, but not always those of about 10%.", "The remaining notes are on the crystal's structure and ground state.", "Its volume ends 6% smaller than in the measured structure from which it began. The calculation leaves out thermal and zero-point expansion."]}, "run_times": {"this_property": ["r²SCAN+rVV10 single point with electric field gradients (54 atoms, 90 k-points): 23 s on 16 vCPUs (AMD EPYC).", "r²SCAN+rVV10 single point (54 atoms, 90 k-points): 78 s on 16 vCPUs (AMD EPYC).", "Together these used 27 vCPU-minutes."]}}